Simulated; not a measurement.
{"formula": "SrClF", "space_group": "P4/nmm", "property": "relaxed structure and ground state", "method": {"name": "rVV10", "program": "VASP 6.6.1", "in_general": "The crystal is relaxed with density functional theory in VASP, a plane-wave PAW code, using rVV10, a nonlocal van der Waals functional, with spin. DFT starts from a learned potential's guess (PET-MAD or PET-OMat) where that lies near the starting structure, and from the starting structure too where the guess goes far. A few collinear magnetic orders are tried wherever a moment survives, and the relaxation keeps the starting symmetry unless such an order lowers it. All this is at 0 K, for perfectly ordered crystals, without zero-point energy, spin–orbit coupling or a Hubbard U. VASP gives the energies, forces and stresses, and our own optimiser moves the atoms and the cell, with the stress corrected for the finite cutoff."}, "values": {"volume_Å3_per_atom": 19.96, "density_g_per_cm3": 3.94, "formation_energy_eV_per_atom": -3.496, "band_gap_eV": 5.77, "least_direct_gap_eV": 5.77, "magnetic_order": "none"}, "structure": {"origin_choice": 2, "cell": {"a": 4.137, "c": 6.999}, "sites": [["Sr", "2c", 0.25, 0.25, 0.2019], ["Cl", "2c", 0.25, 0.25, 0.6435], ["F", "2a", 0.75, 0.25, 0]], "relaxed_in": "rVV10", "starting_structure": "a measured one from the Crystallography Open Database", "before_relaxation": {"space_group": "P4/nmm", "origin_choice": 2, "cell": {"a": 4.126, "c": 6.958}, "sites": [["Sr", "2c", 0.25, 0.25, 0.2015], ["Cl", "2c", 0.25, 0.25, 0.6429], ["F", "2a", 0.75, 0.25, 0]]}}, "measured": ["Measured at an unlisted temperature: a = 4.126 Å and c = 6.958 Å (Sauvage, Acta Crystallographica B, 1974; COD 9013892). The relaxed volume is 1.1% larger. In the measured cell, the relaxed fractional coordinates put every atom within 0.01 Å of its measured place."], "notes_on_the_results": {"notes": ["Relaxed SrClF: space group P4/nmm, 6 atoms in the primitive cell, 19.96 Å³ per atom, 3.94 g/cm³", "Neighbours: Sr has 4 F at 2.50 Å and 5 Cl (1 at 3.09 and 4 at 3.12 Å). Cl has 5 Sr (1 at 3.09 and 4 at 3.12 Å). F has 4 Sr at 2.50 Å.", "Formation energy: −3.496 eV per atom, from fcc Sr (space group Fm-3m), Cl₂ molecules and F₂ molecules.", "Magnetism: no moments survive from a start with parallel spins.", "Band gap (rVV10): 5.77 eV, direct, at Γ."]}, "run_times": {"this_calculation": ["VASP, rVV10 single point, 2 runs (6 atoms): 21 s (36 k-points, spin-polarised, light settings) and 32 s (150 k-points) on 16 vCPUs (AMD EPYC).", "The learned potential PET-OMat, finite-difference Hessian to precondition DFT's relaxation (6 atoms): 5 s on 4 vCPUs (AMD EPYC).", "VASP, rVV10 relaxation (6 atoms, 36 k-points, 4 steps): 65 s on 16 vCPUs (AMD EPYC).", "VASP, rVV10 single point with band energies (6 atoms, 72 k-points, bands at 69 k-points): 37 s on 16 vCPUs (AMD EPYC).", "Together these used 42 vCPU-minutes."]}}